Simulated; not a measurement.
{"formula": "TiCl3", "space_group": "P3_1", "property": "one free layer's structure and bands, and the energy to peel it off the crystal", "method": {"name": "r²SCAN+U+rVV10 (U = 1.4 eV on Ti), with HSE06 for the gap that is marked so", "program": "dft", "known_error": "Layers with moments or a Hubbard U are all but untested against measurement, and in our tests of r²SCAN+rVV10 on others its exfoliation energies lay within the wide scatter of measurements for three crystals and 35% under the one measurement for a fourth, the gaps of 11 monolayers were on average a fifth narrower than tunnelling spectra give on a substrate (which itself narrows them), and the ionisation energies of three dichalcogenides were within 0.15 eV of the usual values on a substrate, so that with the narrow gaps their affinities came out 0.4 to 0.6 eV too large, while wide-gap BN's ionisation energy was 1.5 eV too small. Those tests were all without HSE06."}, "notes": ["Here k is in the reciprocal vectors of the layer's cell.", "The layer's gap and levels depend on the Hubbard U, and on the program: in our tests on three such layers, two programs' gaps differed by 0.03 to 0.5 eV.", "The layer's values leave out spin–orbit coupling.", "The shortest contact between the crystal's layers is Cl–Cl.", "The layer was relaxed with about 14 Å of vacuum between its images, keeping its symmetry, and wasn't tested for distortions or unstable vibrations. Its cell is converged to about 0.3% by its stress, with any steps made between relaxations in fixed cells.", "The space group and the ground state are the bulk crystal's, as are the sizes of the errors in the later notes, though their warnings about the method hold for the layer too.", "The remaining notes are on the crystal's structure and ground state.", "In our tests on five chlorides and bromides, the gap in r²SCAN with a U was up to 1.5 eV too narrow.", "r²SCAN+U+rVV10 can choose the wrong magnetic order, or give one to a crystal that really has none.", "A U can give moments to a compound with one d electron that really has none, as it does the metal SrVO₃, and VO₂, whose ions really pair.", "With a U, an order of the d orbitals can distort a crystal far more than it really does."], "caution": "Some of these results are doubtful; see the notes after them.", "values": {"exfoliation_energy_meV_per_Å2": 11.6, "exfoliation_energy_meV_per_atom": 48, "layer_band_gap_eV": 1.93, "layer_gap_is_direct": null, "layer_least_direct_gap_eV": 1.94, "layer_least_direct_gap_at": "k = (0.5, −0.5)", "layer_band_gap_hse06_eV": 2.83, "layer_ionisation_energy_eV": 6.71, "layer_electron_affinity_eV": 4.78, "layer_magnetic_order": "antiferromagnetic", "layer_thickness_between_outermost_nuclei_Å": 2.82, "layer_strain_when_freed_percent": {"least": -0.9, "greatest": 1.3}, "layer_spacing_in_the_crystal_Å": 5.85, "shortest_contact_between_layers_Å": 3.62}, "structure": {"free_layer": {"layer_group_in_its_standard_setting": "c2/m11", "cell": {"a": 6.232, "b": 6.13, "gamma": 119.44}, "columns": ["element", "x", "y", "height_Å", "moment_within_its_sphere_μB"], "atoms": [["Ti", 0.3219, 0.6609, 0.0, -0.81], ["Ti", 0.6782, 0.3391, 0.0, 0.81], ["Cl", 0.0, 0.3504, -1.411, 0.0], ["Cl", 0.6451, 0.6382, -1.381, -0.02], ["Cl", 0.3548, 0.993, -1.38, 0.02], ["Cl", 0.6451, 0.0068, 1.38, -0.02], ["Cl", 0.355, 0.3618, 1.381, 0.02], ["Cl", 0.0, 0.6495, 1.411, 0.0]], "relaxed_in": "r²SCAN+U+rVV10 (U = 1.4 eV on Ti)"}, "bulk_crystal": {"cell": {"a": 6.186, "c": 17.549}, "sites": [["Ti", "3a", 0.0941, 0.2122, 0], ["Ti", "3a", 0.1116, 0.5573, 0.3335], ["Cl", "3a", 0.0901, 0.2111, 0.2553], ["Cl", "3a", 0.1, 0.8698, 0.4137], ["Cl", "3a", 0.1206, 0.5402, 0.0782], ["Cl", "3a", 0.1399, 0.5805, 0.5888], ["Cl", "3a", 0.4173, 0.188, 0.079], ["Cl", "3a", 0.4283, 0.2302, 0.5856]], "relaxed_in": "r²SCAN+U+rVV10 (U = 1.4 eV on Ti)", "starting_structure": "a measured one from the Crystallography Open Database"}}, "ground_state": {"method": "r²SCAN+U+rVV10", "program": "dft", "energy_above_hull_meV_per_atom": 0, "magnetic_order": "ferrimagnetic"}, "notes_on_the_results": {"notes": ["The layer's gap comes out indirect, with its valence top at a point near k = (0.25, 0) and its conduction bottom at k = (0.5, −0.5), but by under 0.1 eV, too little for the method to settle.", "In HSE06, by the DFT code, at the same positions and without spin–orbit coupling, the layer's gap is 2.83 eV. The crystal's gap in HSE06 is 2.74 eV.", "The free layer keeps the order of spins that it has within the crystal, though the crystal as a whole is ferrimagnetic, and no other was tried.", "Its electrons with a Hubbard U keep the orbitals that they fill in the crystal.", "The remaining notes are on the crystal's structure and ground state.", "The crystal's relaxation began in space group P3_112 with 24 atoms in the primitive cell, and didn't keep that symmetry.", "Its opposed Ti moments are equal, as in an antiferromagnet, and it counts as ferrimagnetic only because no symmetry relates their sites.", "In rougher runs, whose k-points may differ, another magnetic order lies only 0.8 meV per Ti above the one that is given, and has a gap in r²SCAN+U+rVV10 that is about 0.3 eV narrower."]}, "run_times": {"this_property": ["r²SCAN+U+rVV10 single point, 7 runs (24 atoms, 32 k-points, spin-polarised): 19 to 43 s each on 16 vCPUs (AMD EPYC), summing to 3.5 min.", "r²SCAN+U+rVV10 single point, 4 runs (8 atoms, 16 k-points, spin-polarised, cell with vacuum): 26 to 27 s each on 4 vCPUs (AMD EPYC), summing to 1.8 min.", "r²SCAN+U+rVV10 relaxation in a fixed cell, 15 runs (8 atoms, 16 k-points, spin-polarised, cell with vacuum): from 15 s (6 steps) to 25 s (7 steps) on 16 vCPUs, summing to 5.1 min.", "r²SCAN+U+rVV10 single point with band energies, 2 runs (8 atoms, 16 k-points, spin-polarised, cell with vacuum): 18 s (bands at 69 k-points) and 26 s (bands at 74 k-points) on 16 vCPUs (AMD EPYC).", "HSE06 single point with band energies, 2 runs (spin-polarised): 41 s (8 atoms, 16 k-points, bands at 7 k-points, cell with vacuum) and 1.8 min (24 atoms, 12 k-points, bands at 6 k-points) on 32 vCPUs (AMD EPYC).", "Together these used 3.9 vCPU-hours."]}}